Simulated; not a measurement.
{"material": "amorphous SiO₂/largely crystalline HfO₂ with an oxide layer of 75% Th and 25% Al", "family": "dipole layers between amorphous silica and largely crystalline hafnia", "design": {"dopant": "Th", "codopant": "Al", "share": 25}, "added_cations_1e14_per_cm2": {"Al": 1.81, "Th": 5.44}, "method": "Learned potentials made this structure. NEP89 quenched the two films, and PET-MAD relaxed them, and then, with every mass set to 25 u, melted the middle of the stack at 5000 K, held it at 3200 K for 4.5 ps, cooled it to 1400 K in 9 ps and then to 100 K, and relaxed it. r²SCAN at 500 eV (PAW, Γ point, dipole correction) then relaxed it for up to 12 steps, towards 0.12 eV/Å. Atoms tagged 0 stayed where the potentials put them, and those tagged 2 moved as one body. The undoped stacks' and crystalline oxides' values were calculated beforehand in the DFT code, with the same PAW files. A threshold shift is the vacuum step of a blank, which is the same stack with a layer of HfO₂, less this stack's.", "check_against_measurements": "This method missed its check: for six elements, differences between mean shifts were 0.32 V off, where 0.25 was allowed and predicting no change gives 0.44. That supports a large change's direction, and not its size. The other quantities are unchecked. Measured with Al alone, in other stacks: +40 mV for each 10¹⁴/cm² (Suarez-Segovia et al., IEEE Electron Device Letters), and +0.12 V for 0.56 nm of its oxide (Zheng et al., IEEE Transactions on Electron Devices, 2022). No measured shift was compared for Th.", "limits": "There is no silicon channel, gate metal or fixed charge, and the layer was put at the interface by hand. The potentials have no explicit long-range electrostatics. PET-MAD's energies favour large dipoles more than r²SCAN's do, so it probably exaggerates differences between layers. The slab's free faces can set its gap. The melt's height is fixed by an assumed volume for each oxide, which the added thickness mostly repeats.", "note": "This is one small glass. Its step scatters from glass to glass by 0.6 to 1.2 V, depending on the layer, so only the mean of many is a prediction. A state's shares are as the DFT code divides it among the atoms, and another division would give other shares.", "zero_of_the_shifts": "The blank only adds HfO₂ to HfO₂, which should shift nothing, yet its vacuum step lies 0.26 ± 0.05 V from that of the stack with no layer, for an unknown cause. So the zero of these shifts is unsure by about that much, and those from the blank were mostly more negative than the measured ones. This layer's mean shift is negative from the blank and positive from the stack with no layer, so the calculation doesn't show which way it moves a threshold.", "threshold_shift_of_all_cells_V": {"mean": -0.252, "standard_error": 0.064, "cells": 127, "mean_from_the_stack_with_no_layer": 0.019}, "r2SCAN": {"vacuum_step_hafnia_less_silica_eV": -0.065, "slab_gap_eV": 3.802, "highest_filled_state_shares": {"O": 0.96, "Si": 0.0, "Hf": 0.04, "Al": 0.0, "Th": 0.0}, "lowest_empty_state_shares": {"O": 0.46, "Si": 0.04, "Hf": 0.05, "Al": 0.02, "Th": 0.44}, "threshold_shift_V": -1.435, "largest_force_left_eV_per_angstrom": 0.093, "dopants": {"Al": {"effective_coordination_number": 4.34, "oxygen_bond_angstrom": 1.813, "share_of_its_oxygens_on_Si": 0.22, "share_of_its_oxygens_on_Hf": 0.78}, "Th": {"effective_coordination_number": 5.2, "oxygen_bond_angstrom": 2.302, "share_of_its_oxygens_on_Si": 0.44, "share_of_its_oxygens_on_Hf": 0.56}}, "Si_O_Si_bridges": 42, "oxygens_on_one_Si": 12, "O_O_bonds": 0}, "structure_from_the_learned_potentials": {"cell_angstrom": [10.5, 10.5, 29.0], "elements": "O Si O O O O Si O O O Si O O O Si O O Si O Si O Si O O O Si O Si Si O Si Si O O O O Si O O O O O Si O O O O O Si Si Si Si O O O O O O O O Si O O Si Si Si O O Si O Si O O Hf O Hf Hf Hf Hf O Hf O Hf Hf O O Hf O Hf O Hf O Hf O O Hf O O O Hf O Hf O O O O O O O O O O Hf O O O O O O O O O O O Hf Hf Hf O Hf O O Hf O O O O Hf O Hf O Hf O O O O Al Th O Th O Th O O O Al Th O Th O Th O O O O O O O", "tags": "01010000100110100100010101110100001000111101111011010101101111101001001111221122122112121211222211111221222112212122211112221221111212111222212111111111111111111111111", "positions_angstrom": [[2.121, 7.28, 5.011], [6.545, 8.784, 9.706], [10.264, 1.556, 7.746], [5.774, 1.211, 11.106], [2.691, 8.242, 7.5], [8.355, 8.876, 6.565], [4.831, 10.38, 5.894], [0.05, 10.174, 5.785], [7.858, 2.223, 10.016], [6.27, 8.581, 8.133], [0.687, 0.964, 6.522], [2.712, 9.018, 11.451], [1.102, 2.423, 9.904], [10.127, 7.461, 5.382], [1.489, 7.959, 11.242], [0.096, 8.623, 7.798], [5.405, 4.219, 6.161], [4.76, 4.948, 9.8], [1.073, 3.748, 7.351], [0.381, 2.865, 8.505], [3.674, 9.359, 5.316], [8.743, 3.542, 10.27], [3.021, 3.514, 5.488], [8.07, 0.727, 12.282], [0.8, 4.905, 5.027], [7.207, 5.353, 13.876], [7.566, 6.386, 12.611], [4.457, 2.02, 10.657], [0.868, 6.426, 5.595], [5.028, 3.369, 9.947], [1.425, 3.586, 5.775], [3.498, 0.993, 8.117], [4.831, 1.484, 5.42], [4.603, 10.494, 7.487], [7.497, 10.072, 10.008], [6.742, 6.724, 6.404], [9.913, 8.779, 6.335], [4.023, 2.496, 7.719], [3.562, 1.024, 9.714], [1.477, 4.074, 11.907], [6.967, 9.478, 14.386], [7.956, 4.907, 10.484], [6.857, 8.356, 6.647], [3.215, 5.224, 10.224], [1.863, 6.615, 12.091], [9.662, 3.813, 8.993], [5.597, 5.782, 10.907], [1.055, 6.288, 7.213], [2.602, 5.207, 11.745], [7.137, 6.151, 11.053], [1.317, 7.613, 8.103], [5.404, 10.062, 14.417], [0.813, 2.128, 5.372], [0.075, 8.518, 11.785], [2.126, 0.716, 7.265], [4.702, 10.141, 12.937], [3.646, 2.378, 11.969], [6.137, 9.443, 5.651], [9.634, 3.175, 11.601], [1.404, 7.464, 9.694], [4.272, 8.905, 11.932], [0.846, 1.459, 12.492], [3.698, 4.993, 12.906], [5.452, 5.758, 6.774], [7.324, 0.952, 10.852], [3.242, 7.932, 5.983], [4.287, 6.706, 6.167], [5.191, 8.897, 10.572], [4.372, 2.923, 6.176], [5.309, 5.519, 8.381], [0.757, 2.698, 11.5], [7.469, 7.568, 10.338], [4.219, 4.671, 20.302], [1.715, 3.42, 16.184], [2.594, 3.401, 21.968], [4.345, 4.815, 22.454], [4.042, 5.898, 18.58], [0.632, 5.566, 18.588], [4.344, 10.063, 22.467], [6.099, 5.927, 22.174], [6.068, 8.867, 19.87], [9.593, 3.398, 21.972], [0.844, 4.813, 22.454], [2.77, 8.712, 19.792], [9.697, 6.92, 19.244], [2.594, 0.675, 22.171], [9.613, 9.02, 19.53], [4.343, 8.689, 23.939], [0.421, 8.954, 15.674], [7.84, 3.44, 23.927], [8.838, 2.31, 17.955], [7.129, 7.578, 18.75], [9.595, 2.147, 23.556], [2.594, 8.649, 21.984], [4.341, 3.443, 23.925], [0.846, 10.061, 22.467], [1.875, 7.836, 15.127], [5.972, 9.665, 17.953], [1.019, 4.619, 20.276], [7.956, 5.737, 18.758], [8.127, 2.135, 16.118], [7.846, 4.813, 22.457], [0.844, 6.247, 23.985], [1.515, 1.603, 19.676], [4.345, 1.004, 23.984], [6.092, 3.403, 21.97], [6.092, 8.651, 21.984], [4.507, 7.473, 19.735], [7.864, 9.702, 20.324], [0.845, 1.003, 23.986], [0.847, 3.442, 23.925], [3.366, 4.473, 15.485], [2.595, 7.394, 23.563], [6.932, 2.192, 18.705], [7.85, 6.247, 23.988], [9.594, 0.67, 22.176], [6.097, 0.676, 22.174], [0.081, 8.992, 17.611], [7.623, 4.661, 20.391], [0.316, 2.442, 17.354], [8.685, 4.926, 14.474], [9.596, 5.925, 22.17], [9.593, 8.647, 21.982], [4.344, 6.248, 23.983], [5.981, 3.504, 19.864], [7.843, 10.061, 22.469], [6.095, 2.151, 23.555], [2.796, 1.992, 17.229], [2.526, 3.196, 19.882], [2.459, 2.184, 14.611], [0.889, 9.519, 20.225], [2.595, 2.152, 23.553], [0.491, 5.334, 16.406], [2.593, 5.928, 22.169], [2.457, 4.461, 18.128], [4.363, 2.253, 19.5], [1.092, 0.639, 17.984], [7.845, 1.002, 23.989], [9.596, 7.394, 23.563], [0.845, 8.689, 23.939], [6.096, 7.396, 23.565], [2.15, 6.976, 18.851], [7.84, 8.687, 23.941], [4.386, 9.969, 20.308], [4.493, 7.606, 12.815], [9.523, 5.993, 15.628], [4.339, 3.0, 13.953], [5.97, 4.976, 18.41], [8.61, 2.422, 14.078], [9.335, 4.304, 18.345], [4.616, 0.889, 17.722], [4.615, 6.833, 16.91], [4.714, 8.946, 15.373], [9.475, 7.662, 14.833], [0.988, 1.208, 14.274], [8.786, 9.002, 12.939], [6.194, 6.187, 14.794], [3.686, 6.714, 14.688], [1.251, 0.255, 15.832], [6.562, 7.901, 16.453], [0.092, 2.74, 14.767], [5.294, 1.044, 15.112], [8.226, 6.311, 16.771], [2.825, 9.931, 18.187], [9.562, 0.529, 18.622], [6.668, 3.861, 13.478], [10.002, 10.352, 14.177]]}, "structure_after_r2SCAN": {"cell_angstrom": [10.5, 10.5, 29.0], "elements": "O Si O O O O Si O O O Si O O O Si O O Si O Si O Si O O O Si O Si Si O Si Si O O O O Si O O O O O Si O O O O O Si Si Si Si O O O O O O O O Si O O Si Si Si O O Si O Si O O Hf O Hf Hf Hf Hf O Hf O Hf Hf O O Hf O Hf O Hf O Hf O O Hf O O O Hf O Hf O O O O O O O O O O Hf O O O O O O O O O O O Hf Hf Hf O Hf O O Hf O O O O Hf O Hf O Hf O O O O Al Th O Th O Th O O O Al Th O Th O Th O O O O O O O", "tags": "01010000100110100100010101110100001000111101111011010101101111101001001111221122122112121211222211111221222112212122211112221221111212111222212111111111111111111111111", "positions_angstrom": [[2.121, 7.28, 5.011], [6.537, 8.807, 9.701], [10.264, 1.556, 7.746], [5.786, 1.241, 11.112], [2.691, 8.242, 7.5], [8.355, 8.876, 6.565], [4.831, 10.38, 5.894], [0.05, 10.174, 5.785], [7.857, 2.253, 9.989], [6.27, 8.581, 8.133], [0.687, 0.964, 6.522], [2.706, 9.023, 11.431], [1.12, 2.433, 9.884], [10.127, 7.461, 5.382], [1.494, 7.956, 11.228], [0.096, 8.623, 7.798], [5.405, 4.219, 6.161], [4.764, 4.944, 9.798], [1.073, 3.748, 7.351], [0.381, 2.865, 8.505], [3.674, 9.359, 5.316], [8.755, 3.561, 10.254], [3.021, 3.514, 5.488], [8.095, 0.72, 12.227], [0.8, 4.905, 5.027], [7.223, 5.346, 13.849], [7.588, 6.388, 12.59], [4.46, 2.031, 10.651], [0.868, 6.426, 5.595], [5.041, 3.367, 9.918], [1.425, 3.586, 5.775], [3.498, 0.993, 8.117], [4.831, 1.484, 5.42], [4.603, 10.494, 7.487], [7.48, 10.108, 9.952], [6.742, 6.724, 6.404], [9.913, 8.779, 6.335], [4.023, 2.496, 7.719], [3.578, 1.018, 9.71], [1.461, 4.092, 11.885], [6.968, 9.49, 14.319], [7.991, 4.943, 10.458], [6.857, 8.356, 6.647], [3.218, 5.224, 10.206], [1.873, 6.619, 12.083], [9.666, 3.824, 8.97], [5.614, 5.774, 10.895], [1.055, 6.288, 7.213], [2.602, 5.208, 11.728], [7.146, 6.164, 11.04], [1.317, 7.613, 8.103], [5.41, 10.081, 14.364], [0.813, 2.128, 5.372], [0.072, 8.512, 11.731], [2.126, 0.716, 7.265], [4.682, 10.163, 12.898], [3.632, 2.415, 11.937], [6.137, 9.443, 5.651], [9.649, 3.167, 11.571], [1.413, 7.448, 9.684], [4.265, 8.914, 11.908], [0.889, 1.438, 12.438], [3.706, 5.004, 12.878], [5.452, 5.758, 6.774], [7.329, 0.975, 10.82], [3.242, 7.932, 5.983], [4.287, 6.706, 6.167], [5.178, 8.933, 10.542], [4.372, 2.923, 6.176], [5.309, 5.519, 8.381], [0.776, 2.696, 11.483], [7.461, 7.601, 10.351], [4.236, 4.69, 20.225], [1.72, 3.41, 16.132], [2.612, 3.396, 21.894], [4.362, 4.81, 22.38], [4.052, 5.898, 18.502], [0.649, 5.567, 18.53], [4.362, 10.057, 22.393], [6.116, 5.922, 22.1], [6.089, 8.851, 19.81], [9.61, 3.392, 21.898], [0.862, 4.807, 22.38], [2.782, 8.696, 19.726], [9.718, 6.911, 19.176], [2.611, 0.67, 22.097], [9.616, 9.003, 19.476], [4.36, 8.683, 23.865], [0.411, 8.981, 15.608], [7.858, 3.435, 23.853], [8.857, 2.299, 17.934], [7.156, 7.566, 18.695], [9.612, 2.141, 23.482], [2.611, 8.644, 21.91], [4.358, 3.438, 23.851], [0.863, 10.056, 22.393], [1.852, 7.856, 15.045], [6.016, 9.656, 17.885], [1.034, 4.618, 20.207], [7.984, 5.725, 18.683], [8.169, 2.081, 16.102], [7.864, 4.808, 22.383], [0.861, 6.242, 23.911], [1.557, 1.598, 19.62], [4.362, 0.999, 23.91], [6.109, 3.398, 21.896], [6.109, 8.645, 21.91], [4.521, 7.468, 19.656], [7.874, 9.699, 20.259], [0.862, 0.998, 23.912], [0.864, 3.436, 23.851], [3.393, 4.476, 15.439], [2.612, 7.389, 23.489], [6.946, 2.204, 18.653], [7.867, 6.242, 23.914], [9.612, 0.665, 22.102], [6.114, 0.67, 22.1], [0.004, 8.986, 17.524], [7.64, 4.673, 20.321], [0.333, 2.433, 17.295], [8.697, 4.921, 14.437], [9.613, 5.92, 22.096], [9.61, 8.641, 21.909], [4.362, 6.243, 23.909], [6.001, 3.523, 19.795], [7.86, 10.055, 22.395], [6.112, 2.146, 23.481], [2.831, 2.001, 17.179], [2.55, 3.206, 19.815], [2.464, 2.191, 14.56], [0.906, 9.507, 20.134], [2.613, 2.146, 23.479], [0.503, 5.336, 16.336], [2.61, 5.922, 22.095], [2.47, 4.462, 18.058], [4.384, 2.265, 19.467], [1.103, 0.638, 17.948], [7.862, 0.996, 23.915], [9.613, 7.388, 23.489], [0.862, 8.683, 23.865], [6.114, 7.391, 23.491], [2.166, 6.98, 18.775], [7.857, 8.682, 23.867], [4.409, 9.969, 20.216], [4.532, 7.616, 12.773], [9.542, 6.003, 15.57], [4.347, 3.022, 13.941], [5.99, 4.974, 18.324], [8.588, 2.392, 14.056], [9.36, 4.299, 18.28], [4.61, 0.861, 17.732], [4.625, 6.848, 16.833], [4.72, 8.976, 15.327], [9.455, 7.672, 14.768], [0.994, 1.205, 14.224], [8.778, 8.979, 12.896], [6.198, 6.175, 14.754], [3.668, 6.733, 14.654], [1.272, 0.258, 15.777], [6.585, 7.915, 16.408], [0.086, 2.726, 14.708], [5.346, 1.071, 15.034], [8.242, 6.313, 16.702], [2.825, 9.91, 18.116], [9.587, 0.538, 18.601], [6.68, 3.857, 13.436], [10.005, 10.353, 14.118]]}, "run_times": ["melt and quench of 2 cells with the learned potential PET-MAD, 64 runs (167 atoms): 3,600 to 5,682 s each on 4 vCPUs (AMD EPYC).", "r²SCAN relaxation, 127 runs (167 atoms): 162 to 1,112 s each on 16 vCPUs (AMD EPYC, Intel Xeon).", "HSE06 single point, 4 runs (167 atoms): 688 to 862 s each on 16 vCPUs (AMD EPYC, Intel Xeon)."]}